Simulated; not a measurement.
{"formula": "BaMo2O2(P2O7)2", "space_group": "P2_1/c", "property": "lattice thermal conductivity", "of": {"temperature_K": 600}, "method": {"name": "the phonons' Boltzmann equation with three-phonon, four-phonon and isotope scattering but none by spins, and wave-like tunnelling between branches, on forces from r²SCAN+U", "program": "The DFT code, phono3py 4.13 and FourPhonon 1.3, with our own scripts for the force constants", "known_error": "In our tests near 300 K, some in PBEsol, crystals that were too anharmonic for this method or had imaginary modes came out at 0.3 to 4 times the measured value."}, "notes": ["The forces are those of the antiferromagnetic state that was calculated, at 0 K. Heat that the spins carry is left out, and so is their scattering of phonons. That scattering would lower the lattice's part, above all where the spins are disordered. In our test at 300 K, MnF₂, MnO and MnTe, and NiO and Fe₂O₃ with a U, came out at 0.7 to 1.4 times their measured conductivities, but Cr₂O₃ at 3.4 times.", "Wavevectors q are in the reciprocal axes of the conventional cell.", "The remaining notes are on the crystal's structure and ground state.", "A real form can lie above another if it is made at high pressure or temperature. DFT can also misrank two forms, as r²SCAN puts rutile above anatase, and hcp Co above bcc.", "The gap in r²SCAN+U may be too narrow, but a U on Mo or W can also open a gap in a crystal that is really a metal.", "r²SCAN+U can choose the wrong magnetic order, or give one to a crystal that really has none.", "A U can give moments to a compound with one d electron that really has none, as it does the metal SrVO₃, and VO₂, whose ions really pair."], "caution": "Some of these results are doubtful; see the notes after them.", "values": {"conductivity_W_per_m_K": null}, "structure": {"cell": {"a": 6.482, "b": 12.419, "c": 9.184, "beta": 123.85}, "sites": [["Ba", "2a", 0, 0, 0], ["Mo", "4e", 0.4601, 0.1895, 0.6601], ["P", "4e", 0.1238, 0.6931, 0.9338], ["P", "4e", 0.3447, 0.5556, 0.2499], ["O", "4e", 0.1547, 0.211, 0.6627], ["O", "4e", 0.1802, 0.5297, 0.3086], ["O", "4e", 0.1824, 0.5863, 0.0459], ["O", "4e", 0.1884, 0.6719, 0.8001], ["O", "4e", 0.2753, 0.7165, 0.5594], ["O", "4e", 0.326, 0.1542, 0.4516], ["O", "4e", 0.4664, 0.1474, 0.1517], ["O", "4e", 0.4938, 0.5387, 0.7419]], "relaxed_in": "r²SCAN+U (U = 2.7 eV on Mo)", "starting_structure": "a measured one from the Crystallography Open Database"}, "ground_state": {"method": "r²SCAN+U", "program": "dft", "energy_above_hull_meV_per_atom": 6, "magnetic_order": "antiferromagnetic", "kind_of_order_is_decided_in_this_method": false}, "notes_on_the_results": {"notes": ["The conductivity isn't settled, since the calculation gives its phonons a mean width of 10.5% of their frequencies, which is too wide for the method, whose limit is 8%. That width may be the method's error, since the crystal has stiff bonds, with phonons up to 1292 cm⁻¹, and where such bonds swing, as in a molecular ion, this method can overstate four-phonon scattering. Without four-phonon scattering, whose calculated rates are unsure once they are so high, the mean width would be 3.9%. The fitted force constants give no imaginary phonon.", "The solution itself came to 0.88 W/(m K), as a mean over directions. That and the figures below may be far off, and count as no values. In our tests, crystals that were too anharmonic mostly came out at 0.4 to 0.9 times their measured conductivities, but CuI at 4 times. The force constants were fitted to the forces in 70 randomly displaced supercells, with Born charges found by perturbation theory with PBEsol+U, on the crystal as relaxed in that, with a U of 4.38 eV on Mo.", "By direction, the solution came to 1.03 W/(m K) along a, 0.87 along b and 0.84 along c, and its principal values are 0.75, 0.87 and 1.03. The lowest lies 1° from the normal to a and b.", "The heat capacity is 2.67 MJ/(m³ K). In displacements as large as classical thermal motion's, the cubic forces are 19% of the harmonic ones. The strongest bonds set that figure, which says little of a loosely held atom. Over all the modes, most of which carry little heat, the phonons' widths are on average 10.5% of their frequencies, and would be 3.9% without four-phonon scattering. Four-phonon collisions make 47% of the scattering of those that carry the heat.", "Half of the heat is carried by phonons below 86 cm⁻¹, and nine tenths below 614, in a spectrum that reaches 1292 and whose widest gap runs from 762 to 938. Half is carried by free paths of over 0.70 nm, in modes that hold 2.7% of the heat capacity. Half is carried by phonons that are faster than 1.8 km/s, and half by those that live longer than 0.44 ps. These medians follow whichever modes still carry the heat, so more scattering can raise them.", "By frequency, in steps of 200 cm⁻¹ from zero, the shares of the heat are 72, 12, 6, 2, 2 and 6%, with 1% above 1200. By branch, counted from the lowest at each wavevector, the first 6 carry 12, 12, 8, 3, 3 and 6%, and the other 132 together 56%.", "These are the 8 modes with the largest shares of the heat on this mesh of 105 wavevectors, each with its number of equivalent wavevectors, its frequency, speed and lifetime, and their joint share: branch 3 at q = (0, 0, 1/5), ×2, 36 cm⁻¹, 3.8 km/s, 3.4 ps, 4.6%; branch 2 at q = (0, 1/3, 0), ×2, 26 cm⁻¹, 2.6 km/s, 4.9 ps, 3.9%; branch 2 at q = (1/7, 0, −1/5), ×2, 25 cm⁻¹, 2.7 km/s, 5.5 ps, 3.5%; branch 1 at q = (0, 1/3, 0), ×2, 21 cm⁻¹, 2.3 km/s, 3.9 ps, 2.5%; branch 1 at q = (1/7, 0, −1/5), ×2, 20 cm⁻¹, 2.1 km/s, 5.7 ps, 2.2%; branch 6 at q = (1/7, 0, −1/5), ×2, 58 cm⁻¹, 5.0 km/s, 0.91 ps, 2.0%; branch 1 at q = (0, 0, 1/5), ×2, 24 cm⁻¹, 2.3 km/s, 3.5 ps, 1.7%; branch 1 at q = (1/7, 0, 0), ×2, 26 cm⁻¹, 2.0 km/s, 4.5 ps, 1.6%. The modes nearest Γ also stand for the longer waves that the mesh misses, so their shares, and those of the lowest frequencies, depend on the mesh. The four-phonon rates are sampled at random, so the lifetime and share of a mode that is scattered mostly that way can be far off.", "It would be 40% higher without four-phonon scattering, the same with one isotope of each element, and the same by relaxation times. Tunnelling between modes gives 72% of it, or 0.64 W/(m K), which is left out of the shares of the heat above. Our own correction for the longest sound waves, which phono3py's mesh samples poorly, gives 4% of the conductivity. In grains of 100 nm, whose walls scatter every phonon, it is 0.87 W/(m K), or 99% as much. That includes 0.64 W/(m K) of tunnelling, which was calculated again with the walls' scattering added to the modes' widths. Of the heat in those grains, tunnelling aside, half is carried below 94 cm⁻¹ and nine tenths below 621, and the lowest three branches carry 30%. With tunnelling, the conductivity within such a grain is 1.02 W/(m K) along a, 0.86 along b and 0.83 along c. Tunnelling isn't calculated again for the mean values without four-phonon scattering and with one isotope of each element, but is held at 0.64 W/(m K).", "By the fitted force constants, the lowest optical mode at Γ is 37 cm⁻¹, moving the atoms mostly along b, with 77% of its kinetic energy on Ba and 13% on O; and the lowest mode of the waves that double the cell, at q = (1/2, 0, 0), is 30 cm⁻¹, with 88% of its kinetic energy on Ba. Under 40 cm⁻¹ the fit can be off by tens of cm⁻¹, and can hide a weak instability. A mode can be low because its atoms are heavy, so these shares needn't show which atom is held most loosely.", "At 600 K its phonons are strongly damped. Heat then also shifts their frequencies, which is left out, and can change the value by a third or more. The widths and the four-phonon share may be too high, and the conductivity too low, since the crystal has stiff bonds, with phonons up to 1292 cm⁻¹, and where such bonds swing, as in a molecular ion, this method can overstate four-phonon scattering.", "A separate calculation of its harmonic spectrum, by frozen waves, found no imaginary mode at its own wavevectors.", "The remaining notes are on the crystal's structure and ground state.", "The crystal lies 6 meV per atom above another structure of this formula, one from the Materials Project in space group P2_1/c too but with its atoms arranged differently.", "The magnetic order is undecided, since the lowest states are too close to rank with confidence.", "The gap depends on the order: in r²SCAN+U and on the same k-points, another state, with a net moment of 1.0 μB per formula unit, has a gap that is 0.06 eV narrower."]}, "run_times": {"this_property": ["Drawing of randomly displaced supercells: 7 s on 4 vCPUs (AMD EPYC).", "r²SCAN+U single point, 74 runs (spin-polarised): from 21 s (138 atoms, 2 k-points) to 4.6 min (230 atoms, 2 k-points) on 16 vCPUs, summing to 91 min.", "PBEsol+U single point, 3 runs (46 atoms, spin-polarised): from 29 s (18 k-points) to 83 s (60 k-points) on 16 vCPUs (Intel Xeon), summing to 2.5 min.", "PBEsol+U search for the lowest filling of the orbitals (46 atoms, 6 k-points, spin-polarised, light settings): 2.3 min on 4 vCPUs (Intel Xeon).", "PBEsol+U relaxation (46 atoms, 18 k-points, spin-polarised, 8 steps): 95 s on 16 vCPUs (Intel Xeon).", "PBEsol+U single point with band energies, 3 runs (46 atoms, 60 k-points, spin-polarised): from 92 s (bands at 58 k-points) to 2.8 min (bands at 25 k-points) on 16 vCPUs, summing to 6.5 min.", "PBEsol+U DFPT permittivity and Born charges with their ground state (46 atoms, 36 k-points, further k-points of its own for the field's response, spin-polarised): 2.7 min on 16 vCPUs (Intel Xeon).", "phono3py and FourPhonon, phonon Boltzmann transport with three-phonon scattering and randomly sampled four-phonon processes, after a fit of force constants to given forces (46 atoms, 105 three-phonon q-points): 19 min on 16 vCPUs (Intel Xeon).", "Together these used 33 vCPU-hours."]}}